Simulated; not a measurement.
{"formula": "SrCrZr2N4", "space_group": "Cmcm", "property": "magnetic ground state among collinear orders", "method": {"name": "r²SCAN", "program": "dft", "known_error": "On metals of V to Ni other than oxides and halides in our tests, it told rightly whether a magnet has a net moment or is an antiferromagnet in 82 of 96, made strong magnets' net moments 14% too large on average, and gave moments to 13 of 22 that have no magnetic order. Its competing phases and elements may have used any of our builds. Put on one zero, their energies agreed within 0.13 meV per atom in nine of ten, but about one magnetic run in fifty ended in another state."}, "notes": ["The moments are spins alone, and a site's is that within a sphere whose radius is about 0.4 of its atom's shortest bond.", "A label such as N2 counts that element's sites, in the structure's order.", "Plain r²SCAN's moments in the antiferromagnetic metals that we tested were about right where the measured ones are large, but 1 to 2 μB too high where those are about 2 μB or less. Plain r²SCAN also gives moments, small or large, to many metals that have no magnetic order."], "caution": "Some of these results are doubtful; see the notes after them.", "structure": {"cell": {"a": 3.285, "b": 11.35, "c": 11.265}, "sites": [["Sr", "4c", 0, 0.0954, 0.25], ["Cr", "4c", 0, 0.8274, 0.25], ["Zr", "8f", 0, 0.3692, 0.0428], ["N", "4a", 0, 0, 0], ["N", "4c", 0, 0.4142, 0.25], ["N", "8f", 0, 0.263, 0.6124]], "relaxed_in": "r²SCAN", "starting_structure": "a calculated one from the Alexandria database"}, "values": {"magnetic_order": "antiferromagnetic", "kind_of_order_is_decided_in_this_method": true, "net_moment_μB_per_formula_unit": 0.0, "site_moments_μB": {"Cr": [1.71, -1.71], "N2": [0.06, -0.06]}, "list_of_orders": [{"order": "the ground state's order (spins opposed in none of the Cr–Cr pairs at 3.28 Å, all at 5.90 Å and all at 6.15 Å)", "energy_meV_per_magnetic_atom": -72}, {"order": "spins opposed in half of the Cr–Cr pairs at 3.28 Å, 3/4 at 5.90 Å and 3/4 at 6.15 Å", "energy_meV_per_magnetic_atom": -70}, {"order": "spins opposed in none of the Cr–Cr pairs at 3.28 Å, none at 5.90 Å and all at 6.15 Å", "energy_meV_per_magnetic_atom": -65}, {"order": "spins opposed in none of the Cr–Cr pairs at 3.28 Å, none at 5.90 Å and half at 6.15 Å", "energy_meV_per_magnetic_atom": -38}, {"order": "spins opposed in all of the Cr–Cr pairs at 3.28 Å, half at 5.90 Å and half at 6.15 Å", "energy_meV_per_magnetic_atom": -21}, {"order": "parallel spins", "energy_meV_per_magnetic_atom": 0}]}, "ground_state": {"method": "r²SCAN", "program": "dft", "energy_above_hull_meV_per_atom": 56}, "notes_on_the_results": {"notes": ["By their coarse meshes of k-points, the list's energies can be several meV off.", "Spins are parallel out to 3.29 Å, and opposed in all of the Cr–Cr pairs at 5.91 Å and in all at 6.12 Å. The spins form (010) layers 1.8 to 3.9 Å apart, two up and two down.", "No state is clearly lower than this one, of those found from 17 collinear starts. The list's distances and energies, per Cr, are from rougher runs with fewer k-points, on the structure relaxed from parallel spins. With the two compared states relaxed and with the full k-points, this state lies 77 meV per Cr below parallel spins. The list leaves out further states, from −34 up.", "By our own fit to the orders' energies, the couplings compete. So a non-collinear order, which this search leaves out, may be lower.", "Without a U, r²SCAN may turn an insulating nitride with moments into a metal: in our tests HSE06 opened a gap of over 0.3 eV in 12 of 40 such metals."]}}